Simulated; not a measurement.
{"formula": "Cs2RhOCl5", "space_group": "Cmcm", "property": "orbital make-up of the electronic states", "method": {"name": "r²SCAN+rVV10, with Löwdin's projections of the states", "program": "our DFT code", "known_error": "In our tests on 61 crystals, our DFT code and VASP agreed within 0.05 eV on a centre and 1 point on a share nine times in ten, but another choice of orbitals often changes a share by 10 to 60% of itself, and typically moves a centre by 0.1 eV, or by 0.3 for an early metal's d and 0.7 for a metal's p."}, "notes": ["Our DFT code projects the states on free atoms' orbitals, made orthogonal by Löwdin's method, and our own script averages over energy, so counts and shares are approximate.", "A shell's centre is the mean energy of the middle 80% of its filled states, over all its element's atoms, and its marks are the means around their 10% and 90% points. Its count includes its share of the bonds, so a formally empty shell has one too.", "What a shell has below the lowest energy that is counted, as in the 2s bands of N, O and F, is left out, so its count can be short.", "Energies are from the valence-band top, and states are counted down to −12 eV, or −17 for Cs 5p. A shell may have gaps between its marks, so its centre is a mean and needn't be a level. Weight in a distant band can pull a mark far out, and the centre too.", "The shares of the highest filled and the lowest empty state are means over any states that are degenerate with them. Those within 0.3 eV can differ, since a flatter band nearby can outweigh that state.", "The rest of the states lies in shells that aren't named, such as most elements' outer s, or in no orbital, as between the atoms. Most metals' empty p shells aren't projected on, so their neighbours' counts and shares take in part of that weight.", "The empty d shell of Cs isn't projected on, so the other atoms' shares take in part of that weight.", "These states are calculated without spin–orbit coupling, which would split Cs 5p.", "The remaining notes are on the crystal's structure and ground state.", "Without a U, the gap in r²SCAN+rVV10 of a compound with moments on an open d shell can be several times too narrow.", "r²SCAN+rVV10 can choose the wrong magnetic order, or give one to a crystal that really has none."], "caution": "The crystal's structure or ground state is in some doubt; see the notes after the results.", "values": {"filled_shells": {"Cs 5p": {"electrons_per_atom": 6.0, "centre_eV": -6.0, "lower_mark_eV": -6.4, "upper_mark_eV": -5.3}, "Rh 4d": {"electrons_per_atom": 7.1, "centre_eV": -3.13, "lower_mark_eV": -5.0, "upper_mark_eV": -0.2}, "O 2p": {"electrons_per_atom": 4.4, "centre_eV": -3.21, "lower_mark_eV": -5.1, "upper_mark_eV": -0.6}, "Cl 3p": {"electrons_per_atom": 5.5, "centre_eV": -1.4, "lower_mark_eV": -3.7, "upper_mark_eV": -0.3}}, "shares_within_0.3_eV_of_the_valence_band_top_percent": {"Cl 3p": 69, "Rh 4d": 24, "O 2p": 5, "the rest": 2}, "shares_within_0.3_eV_of_the_conduction_band_bottom_percent": {"O 2p": 52, "Rh 4d": 37, "Cl 3p": 8, "the rest": 2}, "shares_of_the_highest_filled_state_percent": {"Cl 3p": 53, "Rh 4d": 42, "O 2p": 3, "the rest": 2}, "shares_of_the_lowest_empty_state_percent": {"O 2p": 50, "Rh 4d": 39, "Cl 3p": 8, "the rest": 3}}, "structure": {"cell": {"a": 7.13, "b": 16.374, "c": 8.41}, "sites": [["Cs", "4c", 0, 0.0315, 0.25], ["Cs", "4c", 0, 0.7292, 0.25], ["Rh", "4c", 0, 0.3896, 0.25], ["O", "4c", 0, 0.497, 0.25], ["Cl", "4c", 0, 0.2431, 0.25], ["Cl", "16h", 0.2337, 0.3838, 0.0526]], "relaxed_in": "r²SCAN+rVV10", "starting_structure": "a calculated one from the Materials Project"}, "ground_state": {"method": "r²SCAN+rVV10", "program": "our DFT code", "energy_above_hull_meV_per_atom": 65, "magnetic_order": "antiferromagnetic"}, "notes_on_the_results": {"notes": ["The highest energy at which Cs 5p holds most of the states is −5.67 eV, and the next band begins 0.40 eV above that.", "The remaining notes are on the crystal's structure and ground state.", "The ground state leaves out spin–orbit coupling, which is strong on Rh, and can change or remove the moments, and with them the order and any gap."]}, "run_times": {"this_property": ["Our DFT code, r²SCAN+rVV10 single point with density of states (36 atoms, 3×3×3 k-mesh, 245-point k-mesh for the density of states, spin-polarised): 6.3 min on 16 vCPUs (AMD EPYC)."]}}